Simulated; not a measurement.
{"formula": "BaAg2F5", "space_group": "C2/m", "property": "Bader charges", "method": {"name": "r²SCAN+rVV10, with Bader's analysis of the density", "program": "our DFT code", "known_error": "In our tests on over 100 crystals, our DFT code's and VASP's mean charges of an element differed by 0.01 e in the median, and by about 0.3 e at most, in perchlorates, where our DFT code's match a calculation with all the electrons."}, "notes": ["Sites are numbered by element in the order of the structure's list, and are given only where an element's atoms differ by 0.05 e or more.", "A Bader charge is not an oxidation state: in a salt it's usually smaller, and in an alloy it also counts how the atoms share the space.", "Our own script averages the atoms' charges, and gives any maximum of the density on a bond between two like atoms of a non-metal or metalloid to those atoms.", "Electrons between the atoms, as in an electride, count as an atom's unless the density has a maximum there.", "The remaining notes are on the crystal's structure and ground state.", "Without a U, r²SCAN+rVV10 can turn an insulating oxide or halide with moments into a metal.", "r²SCAN+rVV10 can give a metal moments that are too large, or that the real one lacks, and can choose the wrong order."], "values": {"mean_charges_e": {"Ag": 1.01, "Ba": 1.74, "F": -0.75}, "charges_of_unlike_sites_e": {"F1": -0.83, "F2": -0.73, "F3": -0.74}, "mean_basin_volumes_Å3": {"Ag": 15.8, "Ba": 23.4, "F": 12.7}}, "structure": {"cell": {"a": 13.5, "b": 4.247, "c": 4.243, "beta": 103.3}, "sites": [["Ag", "4i", 0.3154, 0, 0.3595], ["Ba", "2a", 0, 0, 0], ["F", "2d", 0, 0.5, 0.5], ["F", "4i", 0.1455, 0, 0.6012], ["F", "4i", 0.3561, 0, 0.8929]], "relaxed_in": "r²SCAN+rVV10", "starting_structure": "a calculated one from the Alexandria database"}, "ground_state": {"method": "r²SCAN+rVV10", "program": "our DFT code", "energy_above_hull_meV_per_atom": 40, "magnetic_order": "antiferromagnetic"}, "notes_on_the_results": {"notes": ["The remaining notes are on the crystal's structure and ground state.", "The crystal's relaxation began in space group I4/mmm with 8 atoms in the primitive cell, and didn't keep that symmetry."]}, "run_times": {"this_property": ["Our DFT code, r²SCAN+rVV10 single point with Bader charges (16 atoms, 400 k-points, spin-polarised): 48 s on 16 vCPUs (AMD EPYC)."]}}